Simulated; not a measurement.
{"formula": "FeCr2V3(PO4)6", "space_group": "P1", "property": "orbital make-up of the electronic states", "method": {"name": "r²SCAN+U (U = 2.5 eV on Fe, 1 eV on Cr and 1 eV on V), with Löwdin's projections of the states", "program": "our DFT code", "known_error": "In our tests on eleven compounds of Cr to Ni, VASP's U, which acts on other orbitals than our DFT code's, gave the d states 1 to 9 points more of the valence edge, in one made the lowest empty state another band's, and moved the d states' centre up by up to 0.4 eV and the anion's p down by up to 0.6 in the five where those were compared, while another choice of orbitals often changes a share by 10 to 60% of itself."}, "notes": ["Our DFT code projects the states on free atoms' orbitals, made orthogonal by Löwdin's method, and our own script averages over energy, so counts and shares are approximate.", "A shell's centre is the mean energy of the middle 80% of its filled states, over all its element's atoms, and its marks are the means around their 10% and 90% points. Its count includes its share of the bonds, so a formally empty shell has one too.", "What a shell has below the lowest energy that is counted, as in the 2s bands of N, O and F, is left out, so its count can be short.", "Energies are from the valence-band top, and states are counted down to −12 eV. A shell may have gaps between its marks, so its centre is a mean and needn't be a level. Weight in a distant band can pull a mark far out, and the centre too.", "The U lowers the filled states of the shell that it acts on and raises the empty ones, so these figures depend on its size.", "The shares of the highest filled and the lowest empty state are means over any states that are degenerate with them. Those within 0.3 eV can differ, since a flatter band nearby can outweigh that state.", "The rest of the states lies in shells that aren't named, such as most elements' outer s, or in no orbital, as between the atoms. Most metals' empty p shells aren't projected on, so their neighbours' counts and shares take in part of that weight.", "The remaining notes are on the crystal's structure and ground state.", "In our tests on oxides, the gap in r²SCAN with a U missed measured ones by 0.5 eV on average, and was about as often too wide as too narrow.", "r²SCAN+U can choose the wrong magnetic order, or give one to a crystal that really has none.", "With a U, an order of the d orbitals can distort a crystal far more than it really does."], "caution": "The crystal's structure or ground state is in some doubt; see the notes after the results.", "values": {"filled_shells": {"Fe 3d": {"electrons_per_atom": 5.6, "centre_eV": -7.18, "lower_mark_eV": -9.3, "upper_mark_eV": -3.3}, "Cr 3d": {"electrons_per_atom": 4.0, "centre_eV": -4.13, "lower_mark_eV": -7.5, "upper_mark_eV": -2.3}, "V 3d": {"electrons_per_atom": 3.1, "centre_eV": -2.47, "lower_mark_eV": -7.4, "upper_mark_eV": -0.1}, "P 3p": {"electrons_per_atom": 1.0, "centre_eV": -6.96, "lower_mark_eV": -8.5, "upper_mark_eV": -4.0}, "O 2p": {"electrons_per_atom": 5.0, "centre_eV": -4.76, "lower_mark_eV": -8.5, "upper_mark_eV": -2.2}}, "shares_within_0.3_eV_of_the_valence_band_top_percent": {"V 3d": 73, "O 2p": 22, "P 3p": 1, "Cr 3d": 1, "the rest": 3}, "shares_within_0.3_eV_of_the_conduction_band_bottom_percent": {"Cr 3d": 65, "O 2p": 17, "Fe 3d": 5, "V 3d": 2, "P 3p": 1, "the rest": 10}, "shares_of_the_highest_filled_state_percent": {"V 3d": 69, "O 2p": 27, "P 3p": 1, "Fe 3d": 1, "Cr 3d": 1, "the rest": 3}, "shares_of_the_lowest_empty_state_percent": {"Cr 3d": 64, "O 2p": 14, "Fe 3d": 7, "V 3d": 4, "P 3p": 2, "the rest": 10}, "other_spins_edge_below_the_valence_band_top_eV": 0.09, "other_spins_edge_above_the_conduction_band_bottom_eV": 0.0, "top_and_bottom_have_opposite_spins": false}, "structure": {"cell": {"a": 8.28, "b": 8.291, "c": 8.34, "alpha": 61.88, "beta": 62, "gamma": 62.04}, "sites": [["Fe", "1a", 0, 0, 0], ["Cr", "1a", 0.1467, 0.1449, 0.1445], ["Cr", "1a", 0.6467, 0.6458, 0.6468], ["V", "1a", 0.2877, 0.2892, 0.2865], ["V", "1a", 0.5024, 0.5043, 0.5065], ["V", "1a", 0.7906, 0.7849, 0.7871], ["P", "1a", 0.1006, 0.6925, 0.3943], ["P", "1a", 0.1935, 0.5987, 0.8963], ["P", "1a", 0.3961, 0.0999, 0.6944], ["P", "1a", 0.5996, 0.8952, 0.1936], ["P", "1a", 0.6939, 0.3939, 0.101], ["P", "1a", 0.8965, 0.1919, 0.5988], ["O", "1a", 0.0403, 0.6438, 0.8183], ["O", "1a", 0.0504, 0.2084, 0.3941], ["O", "1a", 0.0869, 0.8972, 0.2414], ["O", "1a", 0.1432, 0.5385, 0.3189], ["O", "1a", 0.1509, 0.7516, 0.9726], ["O", "1a", 0.2064, 0.3933, 0.048], ["O", "1a", 0.2427, 0.0834, 0.8994], ["O", "1a", 0.2537, 0.6484, 0.472], ["O", "1a", 0.3235, 0.1426, 0.54], ["O", "1a", 0.3936, 0.0488, 0.2099], ["O", "1a", 0.3989, 0.5848, 0.7443], ["O", "1a", 0.4712, 0.2537, 0.6554], ["O", "1a", 0.5383, 0.3224, 0.1375], ["O", "1a", 0.551, 0.8934, 0.7101], ["O", "1a", 0.5833, 0.7407, 0.3993], ["O", "1a", 0.6447, 0.822, 0.0392], ["O", "1a", 0.6507, 0.4679, 0.2542], ["O", "1a", 0.7104, 0.5488, 0.8946], ["O", "1a", 0.7427, 0.3972, 0.5845], ["O", "1a", 0.7524, 0.9705, 0.1565], ["O", "1a", 0.8236, 0.0365, 0.6393], ["O", "1a", 0.8953, 0.7057, 0.5476], ["O", "1a", 0.8998, 0.2405, 0.0835], ["O", "1a", 0.9717, 0.1492, 0.7525]], "relaxed_in": "r²SCAN+U (U = 2.5 eV on Fe, 1 eV on Cr and 1 eV on V)", "starting_structure": "a calculated one from the Materials Project"}, "ground_state": {"method": "r²SCAN+U", "program": "our DFT code", "energy_above_hull_meV_per_atom": 56, "magnetic_order": "ferrimagnetic", "kind_of_order_is_decided_in_this_method": false}, "notes_on_the_results": {"notes": ["The remaining notes are on the crystal's structure and ground state.", "The crystal's structure is within 0.1 Å of space group R3.", "The crystal's relaxation began in space group R3 with 36 atoms in the primitive cell, and didn't keep that symmetry.", "The magnetic order is undecided, since the lowest states are too close to rank with confidence.", "The electrons with a U may settle in several states, and this is the lowest that a search found in this cell."]}, "run_times": {"this_property": ["Our DFT code, r²SCAN+U single point with density of states (36 atoms, 5×5×5 k-mesh, 8×8×8 k-mesh for the density of states, spin-polarised): 17 min on 16 vCPUs (Intel Xeon)."]}}